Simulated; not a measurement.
{"property": "core-level binding energies and their shifts (XPS)", "surface": "amorphous SiO₂ with 4.1 OH per nm²", "species": "Hf(NEtMe)4 (tetrakis(ethylmethylamido)hafnium), after a reaction on the surface. It has become C12H33HfN4 (with H from the slab, bonded to the surface's O). Within the slab 2 O–H bonds opened and 1 O–H bond formed.", "structure_from": "r²SCAN+rVV10 in our DFT code relaxed it, after a search with a learned potential. That search was for the whole adsorbate and met this product on the way, so other products may lie lower, and the barrier to it wasn't calculated. In that functional it lies at -2.69 eV from the clean slab and the free adsorbate.", "series": ["Core levels of the products of the adsorption of compounds of Hf on amorphous SiO₂ with 4.1 OH per nm², changing the ligands", "Core levels of the products of the adsorption of Hf(NEtMe)4 on hydroxylated amorphous oxides, changing the oxide", "Core levels of the products of the adsorption of Hf(NEtMe)4 on hydroxylated SiO₂, changing its form and face", "Core levels of the products of the adsorption of Hf(NEtMe)4 on the metals, nitrides and oxides that meet in selective deposition, changing the surface", "Core levels of the products of the adsorption of Hf(NEtMe)4 on amorphous SiO₂, changing how the surface is ended"], "slab": "The slab was cut from a glass that the learned potential PET-MAD-S 1.6 quenched from the melt, and that r²SCAN+rVV10 relaxed to zero stress. Its lower part is held, and the cut bonds there are capped with H or OH. That potential chose which silanols to condense, and annealed the top, and r²SCAN+rVV10 then chose among several forms. Here its cell has 60 O, 29 Si, 44 H, Hf, 12 C and 4 N in all, on 1.45 nm², which makes 0.69 of the added species per nm². This is one patch of 1.5 nm² of one glass, whose sites differ from each other and from other patches'. It has strained small rings, and hollows about 5 Å deep. The clean face is metastable, as a rearranged form of a slab of 101 atoms lies about 1.6 eV lower in r²SCAN+rVV10.", "definition": "A binding energy is the energy that takes one electron out of that atom's core shell, with the other electrons relaxed and the nuclei held, as in the main line of an X-ray photoelectron spectrum (XPS). It counts from the clean face's vacuum level, with the substrate's own lines held where they are on the clean face, as spectra are aligned in practice. A measured spectrum counts from the sample's Fermi level, and so lies several eV lower, so it's the distances between the lines here, the substrate's included, that compare with one. A shift is this line less the other, so that a positive one is a higher binding energy. Its initial-state part is the change in the depth of the shell's Kohn–Sham level without a hole, and its final-state part is the rest, which is negative where the hole is better screened. Satellites, multiplets and vibrations are left out.", "method": "Plane-wave PAW DFT in VASP 6.6.1, in r²SCAN, HSE06 and PBEsol, all on that one structure, with a cutoff of 450 eV, real-space projectors, Gaussian smearing of 0.05 eV, the Γ point, and the Coulomb kernel cut off across the vacuum. The PAW files are O, Si_GW, H, Hf_sv_GW, C and N_GW. Each energy is the difference of two self-consistent total energies, with and without the hole (ΔSCF). The hole is spherical and has no spin, and the rest of the core is frozen. The runs have no spin. The electron leaves the slab. Our own classical correction turns the thin slab, with a hole in every cell, into a thick solid with one hole. It treats the hole as a charge in a layered dielectric (after Komsa and Pasquarello, Phys. Rev. Lett. 110, 095505, 2013), whose permittivity is the slab's own answer to a field in r²SCAN. With a hole the bands' fillings are held, with few or no empty bands, so VASP's warnings of too few bands and of their order are expected. The energy is minimised until a step gains under 3 meV, or for at most 16 steps (twice, if those still gain over 30), in PBEsol from the ground state's orbitals, and then in each other functional from the last one's. That aims at the state which grows out of the ground state, though where the hole pulls an empty level down, electrons can drift into it. Charges are Bader's, from critic2, and count the hole's own. They're only a rough guide to a shift, since a hole makes its atom's basin swell, and the border between two atoms of one element moves easily. So a species' gain of Bader electrons overstates what the hole draws from the slab, most of all where its atom is bonded to the surface. A bond here is a distance within about 0.4 Å of the sum of two covalent radii.", "scale": "The calculation gives only differences, so each functional is made to match one measured line of each element, which no shift depends on: Hf 4f7/2 at 14.2 eV from the Fermi level in hafnium (as given by the X-Ray Data Booklet), with HSE06 made to match r²SCAN on HfCl4 gas instead; N 1s at 405.52 eV in NH3 gas (as given by Jana and Herbert, 2023); C 1s at 290.84 eV in CH4 gas (as given by Wang and Chong, 2025); O 1s at 539.9 eV in H2O gas (as given by Ozaki et al., 2016); Si 2p3/2 at 107.1 eV in SiH4 gas (our estimate from the 107.3 eV that Ozaki et al., 2016 give for Si 2p, which we take for the doublet's centre). ", "known_errors": "Our lab check was on OH, water and small molecules on oxides, half of them on TiO₂. r²SCAN missed 14 measured shifts between two lines of one element in one sample by 0.30 eV on average, or 11% of their mean size (HSE06 by 0.31 eV and PBEsol by 0.29 eV), and by 1.1 at most, and had the right sign in 14 of the 14 of 0.2 eV or more. It missed 4 distances between lines of unlike elements by 0.34 eV on average, or 0.16% (HSE06 by 0.26 eV and PBEsol by 0.53 eV), and by 0.5 at most. That met our own marks. It had no case like this one, with such a species on this sort of substrate, so these values' errors may be larger. A transition metal's own line in a compound is less sure: r²SCAN missed 6 measured shifts of Ti, Cr, Fe and Co between gases by 0.45 eV on average, or 18% (HSE06 by 0.30 eV). The scale of Hf is set in a metallic crystal, and carries over to other materials less well. On such scales r²SCAN's binding energies of gases were off from measurements by -0.1 to +0.1 eV for Sn, -1.2 to -0.3 eV for Ti, -1.1 to -0.3 eV for Cr, +0.3 to +0.4 eV for Fe and +0.2 to +0.9 eV for Co (at most 0.3%), and no other element was tested. A distance between such a line and another element's has that error too, and shifts between like compounds should be surer. On the molecules by which we chose the PAW files, r²SCAN's shifts differed on average from those of all-electron PySCF, whose whole core relaxes, by 0.04 eV for Hf (2%; 3 molecules; 0.25 eV in the final-state part alone), 0.04 eV for N (1%; 8 molecules; 0.02 eV in the final-state part alone), 0.05 eV for C (1%; 10 molecules; 0.03 eV in the final-state part alone), 0.03 eV for O (2%; 8 molecules; 0.05 eV in the final-state part alone) and 0.18 eV for Si (7%; 6 molecules; 0.11 eV in the final-state part alone). In tests on a few insulators and semiconductors, a line moved by 0.03 eV on average and 0.16 at most with the holes twice as far apart, at the same coverage (21 holes, in PBEsol); by 0.03 eV on average and 0.10 at most with a thicker slab (9 holes, in PBEsol); by 0.01 eV on average and 0.08 at most with a finer k-mesh (15 holes, in PBEsol); by 0.03 eV on average and 0.13 at most with a cutoff of 600 eV and exact projectors (9 holes, in r²SCAN). Between our thin slabs of one compound, the distance of the substrate's own lines from each other varies by up to about 0.4 eV (0.7 in SrTiO₃). No shift of a surface species from a free molecule was checked against measurements, and such a one also has the error of the face's vacuum level. The lines are for this coverage, and include the field of the species in the other cells. In three PBEsol tests outside metals, a quarter of the coverage moved a line by 0.14 to 0.37 eV, or 14 to 27% of the species' change to the vacuum level. A line also depends on its structure: bonds 0.02 Å shorter moved one molecule's Hf 4f by 0.22 eV.", "substrate": {"about": "Its own lines are of a hole on one atom near the clean slab's middle, which is only 5 Å under its outermost atoms, moved by their initial-state shifts to the mean of that element's atoms there.", "binding_energy_eV": {"Si 2p3/2": {"r²SCAN": 108.86, "HSE06": 108.91, "PBEsol": 108.59}, "O 1s": {"r²SCAN": 538.2, "HSE06": 538.17, "PBEsol": 538.16}}, "standard_deviation_of_those_atoms'_levels_in_r²SCAN_eV": {"Si": 0.18, "O": 0.16}, "electronic_permittivity_in_the_slab's_middle_in_r²SCAN": 2.3, "change_of_the_vacuum_level_from_the_clean_face's_in_r²SCAN_eV": -0.01}, "lines": [{"line": "Hf 4f7/2", "atom": "Hf1", "which_is": "Hf in C12H33HfN4, bonded to 4 N, and to 2 O of the surface", "atoms_like_it_with_itself": 1, "bond_lengths_ang": {"N": [2.04, 2.05, 2.05, 2.5], "surface O": [2.22, 2.47]}, "height_over_the_clean_face's_outermost_heavy_atom_ang": 1.2, "binding_energy_eV": {"r²SCAN": 20.27, "HSE06": 20.27, "PBEsol": 19.92}, "shifts": [{"from": "free Hf(NEtMe)4's Hf bonded to 4 N", "eV": {"r²SCAN": 0.13, "HSE06": 0.14, "PBEsol": 0.06}, "initial-state_part_in_r²SCAN_eV": 0.68, "final-state_part_in_r²SCAN_eV": -0.55}], "in_r²SCAN": {"bader_charge_without_and_with_the_hole_e": [2.42, 2.42], "species'_gain_of_bader_electrons_with_the_hole": 0.14, "correction_for_the_hole's_images_already_included_eV": 2.53}}, {"line": "N 1s", "atom": "N2", "which_is": "N in C12H33HfN4, bonded to H, 2 C and Hf", "atoms_like_it_with_itself": 1, "bond_lengths_ang": {"H": [1.02], "C": [1.48, 1.48], "Hf": [2.5]}, "hydrogen_bonds": ["donated to O, 2.21 Å from the H"], "height_over_the_clean_face's_outermost_heavy_atom_ang": -0.1, "binding_energy_eV": {"r²SCAN": 404.7, "HSE06": 404.76, "PBEsol": 404.71}, "shifts": [{"from": "free Hf(NEtMe)4's N bonded to 2 C and Hf", "eV": {"r²SCAN": 1.95, "HSE06": 1.94, "PBEsol": 1.77}, "initial-state_part_in_r²SCAN_eV": 1.98, "final-state_part_in_r²SCAN_eV": -0.03}], "in_r²SCAN": {"bader_charge_without_and_with_the_hole_e": [-1.18, -1.19], "species'_gain_of_bader_electrons_with_the_hole": 0.06, "correction_for_the_hole's_images_already_included_eV": 2.43}}, {"line": "C 1s", "atom": "C3", "which_is": "C in C12H33HfN4, bonded to 3 H and N", "atoms_like_it_with_itself": 3, "bond_lengths_ang": {"H": [1.09, 1.1, 1.1], "N": [1.44]}, "height_over_the_clean_face's_outermost_heavy_atom_ang": 0.7, "binding_energy_eV": {"r²SCAN": 290.02, "HSE06": 290.04, "PBEsol": 289.98}, "shifts": [{"from": "free Hf(NEtMe)4's C bonded to 3 H and N (the mean of 4 such atoms, at 290.79 eV in r²SCAN, which lie from 290.73 to 290.92)", "eV": {"r²SCAN": -0.77, "HSE06": -0.78, "PBEsol": -0.78}, "initial-state_part_in_r²SCAN_eV": -0.1, "final-state_part_in_r²SCAN_eV": -0.67}], "in_r²SCAN": {"bader_charge_without_and_with_the_hole_e": [0.4, -0.77], "species'_gain_of_bader_electrons_with_the_hole": 0.06, "range_of_the_like_atoms'_initial-state_shifts_from_this_one_eV": [-0.1, 0.04], "correction_for_the_hole's_images_already_included_eV": 2.48}}, {"line": "C 1s", "atom": "C4", "which_is": "C in C12H33HfN4, bonded to 3 H and N", "atoms_like_it_with_itself": 1, "bond_lengths_ang": {"H": [1.09, 1.09, 1.09], "N": [1.48]}, "height_over_the_clean_face's_outermost_heavy_atom_ang": -1.5, "binding_energy_eV": {"r²SCAN": 290.65, "HSE06": 290.69, "PBEsol": 290.55}, "shifts": [{"from": "free Hf(NEtMe)4's C bonded to 3 H and N (the mean of 4 such atoms, at 290.79 eV in r²SCAN, which lie from 290.73 to 290.92)", "eV": {"r²SCAN": -0.14, "HSE06": -0.12, "PBEsol": -0.21}, "initial-state_part_in_r²SCAN_eV": 0.48, "final-state_part_in_r²SCAN_eV": -0.62}], "in_r²SCAN": {"bader_charge_without_and_with_the_hole_e": [0.32, -0.79], "species'_gain_of_bader_electrons_with_the_hole": 0.04, "correction_for_the_hole's_images_already_included_eV": 2.38}}, {"line": "N 1s", "atom": "N5", "which_is": "N in C12H33HfN4, bonded to 2 C and Hf", "atoms_like_it_with_itself": 3, "bond_lengths_ang": {"C": [1.44, 1.46], "Hf": [2.04]}, "height_over_the_clean_face's_outermost_heavy_atom_ang": 1.6, "binding_energy_eV": {"r²SCAN": 402.11, "HSE06": 402.14, "PBEsol": 402.29}, "shifts": [{"from": "free Hf(NEtMe)4's N bonded to 2 C and Hf", "eV": {"r²SCAN": -0.64, "HSE06": -0.67, "PBEsol": -0.64}, "initial-state_part_in_r²SCAN_eV": -0.08, "final-state_part_in_r²SCAN_eV": -0.56}], "in_r²SCAN": {"bader_charge_without_and_with_the_hole_e": [-1.3, -1.2], "species'_gain_of_bader_electrons_with_the_hole": 0.08, "range_of_the_like_atoms'_initial-state_shifts_from_this_one_eV": [-0.05, 0.16], "correction_for_the_hole's_images_already_included_eV": 2.53}}, {"line": "C 1s", "atom": "C6", "which_is": "C in C12H33HfN4, bonded to 2 H, N and C", "atoms_like_it_with_itself": 3, "bond_lengths_ang": {"H": [1.09, 1.1], "N": [1.46], "C": [1.53]}, "height_over_the_clean_face's_outermost_heavy_atom_ang": 3.0, "binding_energy_eV": {"r²SCAN": 290.2, "HSE06": 290.22, "PBEsol": 290.2}, "shifts": [{"from": "free Hf(NEtMe)4's C bonded to 2 H, N and C", "eV": {"r²SCAN": -0.62, "HSE06": -0.64, "PBEsol": -0.63}, "initial-state_part_in_r²SCAN_eV": -0.02, "final-state_part_in_r²SCAN_eV": -0.6}], "in_r²SCAN": {"bader_charge_without_and_with_the_hole_e": [0.34, -0.73], "species'_gain_of_bader_electrons_with_the_hole": 0.07, "range_of_the_like_atoms'_initial-state_shifts_from_this_one_eV": [-0.08, 0.1], "correction_for_the_hole's_images_already_included_eV": 2.61}}, {"line": "C 1s", "atom": "C7", "which_is": "C in C12H33HfN4, bonded to 2 H, N and C", "atoms_like_it_with_itself": 1, "bond_lengths_ang": {"H": [1.09, 1.09], "N": [1.48], "C": [1.52]}, "height_over_the_clean_face's_outermost_heavy_atom_ang": 0.7, "binding_energy_eV": {"r²SCAN": 290.86, "HSE06": 290.91, "PBEsol": 290.81}, "shifts": [{"from": "free Hf(NEtMe)4's C bonded to 2 H, N and C", "eV": {"r²SCAN": 0.04, "HSE06": 0.05, "PBEsol": -0.02}, "initial-state_part_in_r²SCAN_eV": 0.61, "final-state_part_in_r²SCAN_eV": -0.57}], "in_r²SCAN": {"bader_charge_without_and_with_the_hole_e": [0.38, -0.78], "species'_gain_of_bader_electrons_with_the_hole": 0.05, "correction_for_the_hole's_images_already_included_eV": 2.46}}, {"line": "C 1s", "atom": "C8", "which_is": "C in C12H33HfN4, bonded to 3 H and C", "atoms_like_it_with_itself": 3, "bond_lengths_ang": {"H": [1.09, 1.09, 1.09], "C": [1.53]}, "height_over_the_clean_face's_outermost_heavy_atom_ang": 3.1, "binding_energy_eV": {"r²SCAN": 289.53, "HSE06": 289.54, "PBEsol": 289.55}, "shifts": [{"from": "free Hf(NEtMe)4's C bonded to 3 H and C", "eV": {"r²SCAN": -0.57, "HSE06": -0.57, "PBEsol": -0.56}, "initial-state_part_in_r²SCAN_eV": -0.03, "final-state_part_in_r²SCAN_eV": -0.54}], "in_r²SCAN": {"bader_charge_without_and_with_the_hole_e": [-0.01, -1.1], "species'_gain_of_bader_electrons_with_the_hole": 0.06, "range_of_the_like_atoms'_initial-state_shifts_from_this_one_eV": [-0.03, 0.03], "correction_for_the_hole's_images_already_included_eV": 2.63}}, {"line": "C 1s", "atom": "C9", "which_is": "C in C12H33HfN4, bonded to 3 H and C", "atoms_like_it_with_itself": 1, "bond_lengths_ang": {"H": [1.09, 1.09, 1.09], "C": [1.52]}, "height_over_the_clean_face's_outermost_heavy_atom_ang": 0.3, "binding_energy_eV": {"r²SCAN": 290.13, "HSE06": 290.16, "PBEsol": 290.1}, "shifts": [{"from": "free Hf(NEtMe)4's C bonded to 3 H and C", "eV": {"r²SCAN": 0.03, "HSE06": 0.05, "PBEsol": -0.01}, "initial-state_part_in_r²SCAN_eV": 0.55, "final-state_part_in_r²SCAN_eV": -0.52}], "in_r²SCAN": {"bader_charge_without_and_with_the_hole_e": [-0.04, -1.1], "species'_gain_of_bader_electrons_with_the_hole": 0.03, "correction_for_the_hole's_images_already_included_eV": 2.44}}, {"line": "O 1s", "atom": "O10", "which_is": "surface O bonded to H and Si, and to Hf of the species", "atoms_like_it_with_itself": 1, "bond_lengths_ang": {"H": [0.98], "Si": [1.64], "species Hf": [2.47]}, "hydrogen_bonds": ["donated to O, 1.85 Å from the H"], "height_over_the_clean_face's_outermost_heavy_atom_ang": -0.9, "binding_energy_eV": {"r²SCAN": 537.97, "HSE06": 537.96, "PBEsol": 537.89}, "shifts": [{"from": "the substrate's own line", "eV": {"r²SCAN": -0.23, "HSE06": -0.21, "PBEsol": -0.27}, "initial-state_part_in_r²SCAN_eV": -0.19, "final-state_part_in_r²SCAN_eV": -0.04}], "in_r²SCAN": {"bader_charge_without_and_with_the_hole_e": [-1.52, -0.94], "correction_for_the_hole's_images_already_included_eV": 2.39}}, {"line": "O 1s", "atom": "O11", "which_is": "surface O bonded to Si, and to Hf of the species", "atoms_like_it_with_itself": 1, "bond_lengths_ang": {"Si": [1.59], "species Hf": [2.22]}, "hydrogen_bonds": ["accepted from O, 1.54 Å from the H"], "height_over_the_clean_face's_outermost_heavy_atom_ang": -0.4, "binding_energy_eV": {"r²SCAN": 536.33, "HSE06": 536.31, "PBEsol": 536.39}, "shifts": [{"from": "the substrate's own line", "eV": {"r²SCAN": -1.87, "HSE06": -1.86, "PBEsol": -1.77}, "initial-state_part_in_r²SCAN_eV": -1.25, "final-state_part_in_r²SCAN_eV": -0.62}], "in_r²SCAN": {"bader_charge_without_and_with_the_hole_e": [-1.52, -0.86], "correction_for_the_hole's_images_already_included_eV": 2.41}}], "agreement_of_the_functionals": {"shifts_whose_sign_they_agree_on": 8, "shifts_whose_sign_they_disagree_on": 0, "other_shifts_within_0.1_eV_of_zero_in_one_or_more": 3, "their_mean_span": "0.07 eV, or 10% of the shifts' mean size"}, "clean_face's_top_atoms'_binding_energies_in_r²SCAN_eV": ["O bonded to H and Si, 0.0 Å deep: 537.80", "O bonded to H and Si, 0.4 Å deep: 538.92", "O bonded to 2 Si, 2.8 Å deep: 538.15"], "structure": {"about": "In Å, with z along the outward normal. The atoms with lines are numbered, and the rest of the species and the slab's nearest atoms follow.", "cell_ang": [[12.048, 0.0, 0.0], [-0.184, 12.041, 0.0], [0.0, 0.0, 26.0]], "atoms": ["Hf1 0.00 0.00 0.00", "N2 -1.63 -1.40 -1.28", "C3 -2.49 1.90 -0.50", "C4 -1.89 -1.09 -2.70", "N5 -1.55 1.27 0.40", "C6 -1.80 1.63 1.79", "C7 -2.89 -1.58 -0.52", "C8 0.77 -3.70 1.93", "C9 -3.66 -2.84 -0.89", "O10 0.24 1.25 -2.12", "O11 1.26 -0.94 -1.57", "H -1.14 -2.29 -1.26", "C 1.81 3.42 1.83", "C 1.53 2.68 0.52", "N 1.51 1.23 0.64", "C 2.80 0.69 1.01", "H 1.08 3.14 2.60", "H 2.81 3.21 2.21", "H 1.74 4.50 1.68", "H 2.28 2.99 -0.23", "H 0.55 3.00 0.15", "H 2.79 -0.40 0.97", "H 3.61 1.05 0.35", "H 3.10 0.96 2.04", "H -3.04 -3.73 -0.75", "H -4.01 -2.83 -1.92", "H -4.53 -2.94 -0.24", "H -3.50 -0.69 -0.69", "H -2.64 -1.59 0.54", "H -2.57 -1.81 -3.15", "H -0.96 -1.12 -3.26", "H -2.33 -0.10 -2.78", "C -0.34 -2.70 1.60", "N 0.08 -1.30 1.59", "C 0.48 -0.88 2.92", "H 1.13 -3.60 2.95", "H 1.61 -3.56 1.24", "H 0.40 -4.72 1.80", "H -0.74 -2.97 0.62", "H -1.16 -2.83 2.32", "H 0.77 0.17 2.91", "H 1.34 -1.45 3.30", "H -0.34 -1.00 3.64", "C -2.96 0.88 2.43", "H -3.13 1.23 3.46", "H -2.73 -0.19 2.47", "H -3.88 1.01 1.88", "H -0.89 1.45 2.37", "H -1.98 2.72 1.85", "H -2.50 2.99 -0.37", "H -3.52 1.55 -0.35", "H -2.22 1.69 -1.54", "H 0.24 2.22 -2.26", "H 1.03 -2.45 -1.48", "Si 1.41 0.22 -2.65", "O 0.77 -3.41 -1.32", "H 3.53 -1.13 -1.12", "O 1.14 -0.23 -4.21", "O -2.07 -7.53 -2.45", "O 2.87 0.94 -2.65", "O 0.36 -3.52 -3.91", "O 7.22 0.89 -3.64", "O 0.28 4.05 -2.47", "O -0.38 1.72 -4.91", "O -4.33 -8.81 -2.51", "O 4.36 -0.98 -1.59", "H 1.20 4.30 -2.62", "O 5.37 1.50 -1.98", "O 6.95 -1.70 -4.73", "Si 0.67 -4.40 -2.56", "Si 4.36 0.33 -2.54", "O -2.49 -11.27 -5.79", "Si -3.25 -8.01 -3.43", "O -2.60 -9.04 -4.51", "Si 0.87 0.80 -5.43", "O -0.55 -5.46 -2.39"]}, "run_times": ["the ground state of a slab in VASP, in PBEsol and then r²SCAN and then HSE06, with its answer to a field (150 atoms): 2,013 s on 16 vCPUs (AMD EPYC).", "a core hole of a slab in VASP, in PBEsol and then r²SCAN and then HSE06, 11 runs (150 atoms): 668 to 1,458 s each on 16 vCPUs (AMD EPYC, Intel Xeon)."]}